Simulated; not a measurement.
{"material": "A free film of antipolar orthorhombic (Pbca) HfO2 with (210) faces, 3 layers of cations thick, at its crystal's own lattice, bare", "series": ["A free film of antipolar orthorhombic (Pbca) HfO2 with (210) faces, at its crystal's own lattice, bare. What changes is the thickness.", "A free film of HfO2 with faces that come from the fluorite cube's {110}, 3 layers of cations thick, at its crystal's own lattice, bare. What changes is the phase and its face.", "A free film of a compound in the phase antipolar orthorhombic (Pbca) with (210) faces, 3 layers of cations thick, at its crystal's own lattice, bare. What changes is the compound."], "method": "Plane-wave PAW DFT in VASP 6.6.1, with static nuclei and a 600 eV cutoff, on a neutral periodic film of Hf12O24 with 14 Å of vacuum and a dipole correction. It was cut from the crystal's r²SCAN+rVV10 structure (indexed on a cell of 9.976, 5.215 and 5.042 Å at 90.0°, 90.0° and 90.0°), with a face of 5.042 × 14.434 Å at 90.0°. Energies are on a 2×1 k-mesh that is shifted off Γ. Levels are on a 2×2 one with Γ, which can miss a band's edge, and so are HSE06's energies, as differences from r²SCAN+rVV10's. One-shot HSE06 is HSE06's energy and levels on r²SCAN+rVV10's orbitals, without self-consistency. There is no vibrational energy, substrate or electrode. The learned potential PET-MAD, with an electrostatic term of ours, relaxed 2592 arrangements of a face on 5 cuts of the crystal, with the inside held, and then 121 whole films. It also relaxed 12 starts made from the forms that like films take at another thickness or strain, in a smaller cell or in a like compound. With steps from PET-MAD, r²SCAN+rVV10 relaxed 6 structures, and this is the lowest that keeps the phase. The others ended +0.26, +0.44, -0.93, +2.87 and +2.92 eV from it. One that only DFT keeps may have little or no barrier against leaving its phase. No larger cell was searched, and no other phase unless this film or a like one fell into it. Every atom was free, with no symmetry. The other functionals' values are single points on that structure and on its crystal's. By our own marks, a film keeps its phase if at most a twentieth of its middle layers' bonds break, as few are new, and as vectors they lie within 0.35 Å of the crystal's on average. A bond that moves by over 1.2 Å counts as broken.", "known_errors": ["r²SCAN+rVV10's bare surface energies, as means over Wulff shapes, against 17 measured on oxides, nearly all by calorimetry on powders: 28% off on average (our mark is 25%), and 7 are too large in size; the changes between them are 79% off (mark 50%), and 37 of 49 go the right way. This missed our marks. The measurements disagree too: monoclinic ZrO2 has 3.45 J/m² by its heat of solution (Radha et al., 2009), and 1.93 by that of adsorbing water (Drazin and Castro, 2015).", "r²SCAN+rVV10's shifts of the outer atoms, against 18 from diffraction on TiO2, Al2O3, MgO and ZnO: 64% off on average (our mark is 40%), and 12 are too large in size; 16 of 18 have the right sign. This missed our marks.", "The crystals' ionisation energies in HSE06, one-shot or self-consistent, against 9 from photoemission on oxides and GaN: 7% off on average (our mark is 10%), and 3 are too large in size; the changes between them are 71% off (mark 50%), and 24 of 27 go the right way. This missed our marks.", "A search with twice the effort, from another seed, found a lower form, by over 0.02 J/m², in 0 of 40 bare films that keep their phase. The largest gain was 0.00 J/m², or 0% of their mean surface energy.", "The records give the forms so found, but a film with no such start may have missed as much.", "In PBEsol, Quantum ESPRESSO's energies for each area differ from VASP's by 1.1% on average, in 82 of our bare films.", "On average over the 348 of our bare HfO2 films that had both, one-shot HSE06 differs from self-consistent HSE06 by 0.3% in the energy for each area, +0.05 eV (+0.6%) in the ionisation energy and +0.13 eV (+2.5%) in the gap.", "Another code, our DFT code, with its own PAW files, puts the polar, antipolar and tetragonal crystals' r²SCAN+rVV10 energies over the monoclinic's within 2.1 meV per cation of VASP's, and within 3.5%."], "doubts": ["Some of these results are doubtful; see the notes after them."], "thickness_at_the_crystal's_density_nm": 0.54, "r²SCAN+rVV10_phase": "Of the 22 bonds that its middle has as cut, it has broken 0, and it has made 0 new. As vectors they lie 0.31 Å from the crystal's. The coordination there is 6.2. So it keeps its phase. It is only metastable, as another film that was found lies 0.93 eV a cell (77 meV per cation) lower in r²SCAN+rVV10, at the same lattice. Of the 33 bonds that that one's middle has as cut, it has broken 15, and it has made 3 new. As vectors they lie 1.16 Å from the crystal's. The coordination there is 5.8. So it has left its phase, as it was cut.", "energies": {"about": "The film's energy over that of its crystal, for the area of its two faces, so it's their mean.", "surface_energy_J_per_m2": {"r²SCAN+rVV10": 1.946, "r²SCAN": 1.701, "PBEsol": 1.566, "LDA": 1.787, "one-shot HSE06": 1.546, "HSE06": 1.54, "spread_as_percent_of_the_main_value": 21}, "the_compound's_usual_phase": "monoclinic (P2₁/c)", "the_film's_energy_over_that_phase's_crystal_meV_per_cation": {"r²SCAN+rVV10": 1497.2, "r²SCAN": 1331.7, "PBEsol": 1227.6, "LDA": 1381.8, "one-shot HSE06": 1227.2, "HSE06": 1223.8}, "its_own_crystal's_part_of_that_meV_per_cation": {"r²SCAN+rVV10": 24.0, "r²SCAN": 44.1, "PBEsol": 42.3, "LDA": 28.9, "one-shot HSE06": 56.9, "HSE06": 57.8}}, "r²SCAN+rVV10_stress": {"about": "The film's stress beyond its crystal's, as the mean of its two faces. It's positive where a face would shrink, and x is along the cell's first axis.", "surface_stress_N_per_m": {"xx": -2.04, "yy": 2.58, "xy": 0.0}}, "levels_eV": {"the_top's_vacuum_over_the_bottom's": {"r²SCAN+rVV10": 0.0, "r²SCAN": 0.0, "PBEsol": 0.0, "LDA": 0.0, "HSE06": 0.0}, "about_the_edges": "Against the vacuum beside each face. The film's own edges are its last filled and first empty levels, wherever in the film they lie. The crystal's edges are those of the bulk, placed by the mean potential at the middle layers' cations, so they leave out surface states and confinement.", "the_film's_own_edges": {"r²SCAN+rVV10": {"top": {"ionisation_energy": 6.42, "electron_affinity": 2.14}, "bottom": {"ionisation_energy": 6.42, "electron_affinity": 2.14}, "gap": 4.28}, "one-shot HSE06": {"top": {"ionisation_energy": 7.18, "electron_affinity": 1.79}, "bottom": {"ionisation_energy": 7.18, "electron_affinity": 1.79}, "gap": 5.4}, "HSE06": {"top": {"ionisation_energy": 7.14, "electron_affinity": 1.89}, "bottom": {"ionisation_energy": 7.14, "electron_affinity": 1.89}, "gap": 5.25}}, "the_crystal's_edges": {"r²SCAN+rVV10": {"top": {"ionisation_energy": 6.89, "electron_affinity": 1.97}, "bottom": {"ionisation_energy": 6.89, "electron_affinity": 1.97}, "gap": 4.92}, "one-shot HSE06": {"top": {"ionisation_energy": 7.65, "electron_affinity": 1.47}, "bottom": {"ionisation_energy": 7.65, "electron_affinity": 1.47}, "gap": 6.18}, "HSE06": {"top": {"ionisation_energy": 7.61, "electron_affinity": 1.53}, "bottom": {"ionisation_energy": 7.61, "electron_affinity": 1.53}, "gap": 6.08}}}, "r²SCAN+rVV10_structure": {"about": "Coordinations are Hoppe's effective ones, with their weighted bond lengths. An anion's charge is Bader's, with its hydrogens'. A face's anions are those down to 1.2 Å under its outer layer of cations.", "space_group_within_0.05_A": "P2_1", "its_cut_leaves_two_like_faces": true, "the_crystal": {"coordination": 6.9, "bond_A": 2.132, "bader_charge_e": 2.66, "anions": ["8 O on 3 cations at 2.10 Å, -1.33 e", "8 O on 4 cations at 2.17 Å, -1.34 e"]}, "layers_of_cations_from_the_top": {"coordination": [5.4, 6.2, 5.4], "bond_A": [2.072, 2.118, 2.072], "bader_charge_e": [2.57, 2.62, 2.57]}, "each_face's_anions_and_any_foreign_ones_inside": {"top": ["2 O on 2 cations at 1.99 Å, -1.26 e", "8 O on 3 cations at 2.11 Å, -1.30 e", "2 O on 4 cations at 2.16 Å, -1.31 e"], "bottom": ["2 O on 2 cations at 1.99 Å, -1.26 e", "8 O on 3 cations at 2.11 Å, -1.30 e", "2 O on 4 cations at 2.16 Å, -1.31 e"]}, "cell_A": [[5.042, 0.0, 0.0], [0.0, 14.434, 0.0], [0.0, 0.0, 19.5]], "fractional_positions": {"O": "0.0069 0.8975 0.6406; 0.9545 0.6627 0.6395; 0.5300 0.9081 0.6343; 0.0976 0.0943 0.6194; 0.4074 0.7434 0.5934; 0.6164 0.1593 0.5663; 0.9837 0.4878 0.5630; 0.4638 0.5050 0.5567; 0.9166 0.7947 0.5348; 0.4939 0.9966 0.5221; 0.1182 0.2620 0.5196; 0.9939 0.9844 0.5196; 0.4938 0.6432 0.4804; 0.6182 0.3656 0.4804; 0.9939 0.6310 0.4779; 0.4166 0.8329 0.4652; 0.9638 0.1226 0.4433; 0.4837 0.1398 0.4370; 0.1164 0.4683 0.4337; 0.9074 0.8842 0.4066; 0.5976 0.5333 0.3806; 0.0299 0.7195 0.3657; 0.4545 0.9649 0.3605; 0.5068 0.7301 0.3594", "Hf": "0.7694 0.7822 0.6275; 0.7840 0.0150 0.6046; 0.2071 0.6171 0.5673; 0.2644 0.8790 0.5598; 0.2375 0.1147 0.5241; 0.2318 0.4002 0.5162; 0.7318 0.2274 0.4838; 0.7375 0.5129 0.4759; 0.7644 0.7485 0.4402; 0.7071 0.0105 0.4327; 0.2840 0.6126 0.3954; 0.2694 0.8454 0.3725"}}, "notes_on_the_results": {"doubts": ["Any faces with which it leaves its phase are passed over, so its faces needn't be those that it has at other thicknesses.", "It was cut through a plane of cations, which left at least one face grooved or stepped, with its outer plane only partly filled. Its layers here are equal groups of cations in order of their heights as cut, and one may span two planes. It's so thin that our marks say little about its phase.", "No barrier towards the lower film was calculated, so this one may only rest on a shoulder on the way there."]}, "run_times": ["a crystal's r²SCAN+rVV10 relaxation in VASP, with steps from PET-MAD, 3 runs (12 to 24 atoms): 415 to 482 s each on 16 vCPUs (AMD EPYC).", "a search of the faces with the learned potential PET-MAD, 6 runs (36 atoms): 297 to 1,156 s each on 16 vCPUs (AMD EPYC, Intel Xeon).", "a film's r²SCAN+rVV10 relaxation in VASP, with steps from PET-MAD, 6 runs (36 atoms): 370 to 1,981 s each on 16 vCPUs (AMD EPYC, Intel Xeon).", "relaxations with the learned potential PET-MAD, 4 runs (36 atoms): 47 to 76 s each on 8 vCPUs (AMD EPYC, Intel Xeon).", "a film's single points in VASP, in r²SCAN+rVV10, r²SCAN, PBEsol and the LDA, with Bader's charges by critic2 (36 atoms): 534 s on 16 vCPUs (Intel Xeon).", "a film's one-shot HSE06 single point in VASP, after one in r²SCAN+rVV10 (36 atoms): 519 s on 16 vCPUs (Intel Xeon).", "a film's HSE06 single point in VASP, after one in r²SCAN+rVV10 (36 atoms): 2,411 s on 32 vCPUs (Intel Xeon).", "a crystal's single points in VASP, in r²SCAN+rVV10, r²SCAN, PBEsol and the LDA, with Bader's charges by critic2, 3 runs (12 to 24 atoms): 176 to 404 s each on 16 vCPUs (AMD EPYC).", "a crystal's one-shot HSE06 single point in VASP, after one in r²SCAN+rVV10, 2 runs (24 atoms): 238 to 648 s each on 16 vCPUs (AMD EPYC).", "a crystal's HSE06 single point in VASP, after one in r²SCAN+rVV10, 3 runs (12 to 24 atoms): 583 to 9,224 s each on 32 vCPUs (AMD EPYC).", "a crystal's one-shot HSE06 single point in VASP, after one in r²SCAN+rVV10 (12 atoms): 135 s on 8 vCPUs (AMD EPYC).", "a crystal's r²SCAN+rVV10 relaxation in VASP, with steps from PET-MAD, 6 runs (12 atoms): 264 to 519 s each on 8 vCPUs (AMD EPYC)."]}